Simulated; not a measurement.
{"formula": "Zr2AgZn2", "space_group": "P4/mbm", "property": "orbital make-up of the electronic states", "method": {"name": "r²SCAN, with Löwdin's projections of the states", "program": "our DFT code", "known_error": "In our tests on 61 crystals, our DFT code and VASP agreed within 0.05 eV on a centre and 1 point on a share nine times in ten, but another choice of orbitals often changes a share by 10 to 60% of itself, and typically moves a centre by 0.1 eV, or by 0.3 for an early metal's d and 0.7 for a metal's p."}, "notes": ["Our DFT code projects the states on free atoms' orbitals, made orthogonal by Löwdin's method, and our own script averages over energy, so counts and shares are approximate.", "A shell's centre is the mean energy of the middle 80% of its filled states, over all its element's atoms, and its marks are the means around their 10% and 90% points. Its count includes its share of the bonds, so a formally empty shell has one too.", "In our tests against measurement (in arXiv:1505.05245 and arXiv:2007.11150), r²SCAN put the d states of Zn and Cd 1.6 to 3.2 eV too high.", "Energies are from the Fermi level, and states are counted down to −12 eV, or −17 for Zr 4d and Zn 3d. A shell may have gaps between its marks, so its centre is a mean and needn't be a level. Weight in a distant band can pull a mark far out, and the centre too.", "Densities of states are of both spins, and are converged to about 5%, except beside narrow peaks and in dips. Those at the Fermi level are averaged over about 0.1 eV, so beside a steep edge they take in its tail.", "The rest of the states lies in shells that aren't named, such as most elements' outer s, or in no orbital, as between the atoms. Most metals' empty p shells aren't projected on, so their neighbours' counts and shares take in part of that weight."], "values": {"filled_shells": {"Zr 4d": {"electrons_per_atom": 3.4, "centre_eV": -1.47, "lower_mark_eV": -5.2, "upper_mark_eV": -0.2}, "Ag 4d": {"electrons_per_atom": 9.7, "centre_eV": -4.96, "lower_mark_eV": -5.9, "upper_mark_eV": -4.2}, "Zn 3d": {"electrons_per_atom": 9.9, "centre_eV": -7.22, "lower_mark_eV": -7.5, "upper_mark_eV": -6.8}}, "states_at_the_fermi_level_per_eV_per_atom": 0.63, "mean_states_per_eV_per_atom_in_ranges_from_the_fermi_level": {"−1.5 to 0 eV": 0.83, "−0.3 to 0 eV": 0.77, "0 to 0.3 eV": 0.52, "0 to 1.5 eV": 0.57}, "shares_at_the_fermi_level_percent": {"Zr 4d": 77, "Ag 4d": 3, "Zn 3d": 1, "the rest": 19}, "states_at_the_fermi_level_per_eV_per_atom_of_its_element": {"Zr 4d": 1.22, "Ag 4d": 0.08, "Zn 3d": 0.021}}, "structure": {"cell": {"a": 6.764, "c": 4.006}, "sites": [["Zr", "4g", 0.1693, 0.6693, 0], ["Ag", "2b", 0, 0, 0.5], ["Zn", "4h", 0.3695, 0.8695, 0.5]], "relaxed_in": "r²SCAN", "starting_structure": "a calculated one from the Alexandria database"}, "ground_state": {"method": "r²SCAN", "program": "our DFT code", "energy_above_hull_meV_per_atom": 38, "magnetic_order": "none"}, "notes_on_the_results": {"notes": ["Within 1.5 eV of the Fermi level the density of states, per eV and atom and averaged over about 0.1 eV, is highest (1.28) at −0.60 eV. It stays above half of that from −1.18 to −0.03 eV. Within 1.5 eV of the Fermi level it is lowest (0.38) at +0.35 eV."]}, "run_times": {"this_property": ["Our DFT code, r²SCAN single point with density of states (10 atoms, 324 k-points, 1,600-point k-mesh for the density of states): 17 s on 16 vCPUs (AMD EPYC)."]}}